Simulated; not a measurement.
{"formula": "CdSbS2Cl", "space_group": "Pnma", "property": "point defect", "of": {"defect": "S vacancy", "site": ["S", "4c", 0.2392, 0.25, 0.3324]}, "method": {"name": "HSE06 supercell at one k-point, with the atoms held where r²SCAN left them after a search in PBEsol, and corrected for its size", "program": "VASP 6.6.1, with our DFT code for the band gap and the permittivities, and pydefect 0.10.1 for the correction", "known_error": "Seven anion vacancies' levels were 0.5 eV from measured ones on average."}, "notes": ["Only the nearest neighbours are listed, so longer bonds may be left out.", "The remaining notes are on the crystal's structure and ground state.", "The gap in r²SCAN is typically 20 to 30% too narrow, by our tests."], "caution": "Some of these results are doubtful; see the notes after them.", "values": {"host_band_gap_eV": 2.41, "stable_charges": null, "transition_levels": [{"charges": "+2/0", "above_valence_band_eV": null, "below_conduction_band_eV": null}, {"charges": "0/-2", "above_valence_band_eV": null, "below_conduction_band_eV": null}]}, "structure": {"cell": {"a": 9.689, "b": 3.923, "c": 12.589}, "sites": [["Cd", "4c", -0.0029, 0.25, 0.2321], ["Sb", "4c", 0.316, 0.25, 0.9654], ["S", "4c", 0.0516, 0.25, 0.6104], ["S", "4c", 0.2392, 0.25, 0.3324], ["Cl", "4c", 0.431, 0.25, 0.6084]], "relaxed_in": "r²SCAN", "starting_structure": "a measured one from the Crystallography Open Database"}, "ground_state": {"method": "r²SCAN", "program": "our DFT code", "energy_above_hull_meV_per_atom": 0, "magnetic_order": "none"}, "notes_on_the_results": {"notes": ["Charges from +2 to −2 were calculated, in a supercell of 60 atoms whose images lie 9.7 Å apart. There, at one mean-value k-point, away from Γ, VASP relaxed 15 defect structures with PBEsol, and then, with r²SCAN, the best at each charge that the defect held. A relaxation stops, often at its first step in the second functional, once it is predicted to gain under 4 meV more in the first or 8 meV in the second, and that gain is counted. One that runs out of steps may have up to 50 meV left. The size correction (after Kumagai and Oba) uses a static permittivity of 14 to 63 by axis. Of two sites it is on the one that is lowest at a charge of +2, by 0.09 eV in PBEsol. Its other charges were started only there, and on another site its levels may differ.", "VASP then ran HSE06 on four of the defect's structures and on the perfect cell, with the atoms held. Those are the states that were stable in r²SCAN or might become so, and the hybrid hasn't tested any other charge. The valence-band top is the perfect cell's highest level, moved by r²SCAN's step from its k-point to the true top, and the gap of 2.4 eV is HSE06's by our DFT code. These values leave out spin–orbit coupling, which narrows the ground state's gap by 0.06 eV.", "As the Fermi level rises through the gap, the defect's charge seems to go from +2 to 0, then −2. (+2/0) isn't settled: at a charge of +1, the search for a trapped electron found only one that has at most a quarter of its orbital on any one atom, and whose depth this method can't give. Whatever that state's energy, the charges +2 and 0 cross 1.62 eV above the valence-band top and 0.78 eV below the conduction-band bottom. The charge of 0 may not be stable at all, since the state at a charge of +1 may lie lower. (0/−2) isn't settled, and came out 1.67 eV above the valence-band top and 0.74 eV below the conduction-band bottom. It takes more than one electron at once (negative U), and there the charge −1 lies 0.23 eV higher.", "Counting from the valence-band top, the study from r²SCAN's energies, in the same gap, has (+2/0) unsettled at 1.51 eV; (0/−2) at 1.69 eV. Not all of that study's levels are settled.", "At a charge of +2, its 2 nearest Cd (at first 2.63 to 2.66 Å away) move by 0.1 to 0.3 Å outwards, and its 2 nearest Sb (at first 2.63 Å away) move about 0.3 Å outwards. At a charge of 0, its 2 nearest Cd (at first 2.63 to 2.66 Å away) move by up to 0.3 Å outwards, and its 2 nearest Sb (at first 2.63 Å away) move about 0.25 Å inwards. At a charge of −2, one Sb atom nearby moves 1.2 Å towards the site, and then has 1 S at 2.53 Å, 1 Cd at 2.88 Å and 1 Sb at 2.90 Å.", "HSE06 often makes so wide a gap too narrow, by a few tenths of an eV or, in the widest, by over 2 eV, so levels may lie further from one edge or both than is given, and one just inside the true gap may be missed."]}, "run_times": {"this_property": ["Our DFT code, r²SCAN single point, 2 runs (20 atoms): 15 s (20 k-points) and 27 s (84 k-points) on 4 vCPUs (AMD EPYC).", "Our DFT code, HSE06 single point with band energies (20 atoms, 24 k-points, bands at 3 k-points): 2.1 min on 32 vCPUs (AMD EPYC).", "Our DFT code, r²SCAN single point with band energies (20 atoms, 48 k-points, bands at 4 k-points): 20 s on 4 vCPUs (AMD EPYC).", "Our DFT code, r²SCAN DFPT Γ-point phonons, permittivity and Born charges with their ground state (20 atoms, 40 k-points, further k-points of its own for the field's response): 2.2 min on 16 vCPUs (AMD EPYC).", "pydefect, finite-size charge corrections, 23 runs: 2 to 5 s each on 4 vCPUs, summing to 55 s.", "Its runs, timed or not, include those on the perfect crystal, and the semilocal search for the defect's structures."]}}